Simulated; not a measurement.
{"material": "amorphous La₀.₇Ta₀.₃O₁.₅₄N₀.₁₇ on GaN", "family": "amorphous insulators on GaN and silicon carbide", "design": {"channel": "GaN", "host": "La", "guest": "Ta", "share": 0.3, "nitrogen": 0.1}, "what": "one cell of amorphous La₀.₇Ta₀.₃O₁.₅₄N₀.₁₇", "formula": "La24Ta10N6O52", "method": "Quenched from the melt with the learned potential PET-MAD, which also gave the vibrations, and relaxed with its cell in r²SCAN (our DFT code). The gap with vibrations is from one snapshot, so its difference from the gap at rest is noisy. A gap is at Γ. It passes over one filled level for every 20 anions, and up to as many empty ones that are spread over fewer than ten atoms. The optical permittivity is from r²SCAN in VASP.", "check_against_measurements": {"summary": "Barriers for holes were compared with 18 photoemission values from three groups, mostly of simple oxides on GaN. A change of insulator within one group's values was 0.63 eV off, against 1.03 eV for predicting no change, but among the metal oxides alone it was hardly better than predicting no change. Barriers for electrons failed the same check (1.6 eV off, no better than no change), and oxynitrides, the interface's own dipole and the other properties are unchecked.", "properties": {"barrier for holes": {"bar": "missed, with an error in a change of 0.63 eV, where 0.5 was allowed and predicting no change gives 1.03", "least_change_taken_as_resolved": "0.65 eV"}}, "failed": {"barrier for electrons": "an error in a change of 1.63 eV, against a bar of 0.50 and 1.60 for predicting no change"}}, "known_limit": "Against 12 measured cases on GaN and SiC, ten of this method's conduction edges were within about 0.8 eV, as often high as low. MgO's was about 3 eV too low, and that of an oxide of Al and Ti 1.5 eV too high. So a change in the barrier for electrons between insulators was no better than predicting none.", "caveats": ["By our own rule, a cell is partly crystallised if its cations' strongest Bragg peak is over half a perfect crystal's. Glassy ones have 0.15 to 0.4 of it, and some lie between.", "The hybrid's gaps of these glasses can miss those of real films by about 2 eV either way. Silica's is 9.9 eV against a measured 8.9 (Afanas'ev and Stesmans, 2000), and MgO's barriers on GaN are 2.3 eV for holes and 0.1 for electrons, against a measured 1.2 and 2.8 (Supardan and colleagues, 2019)."], "quench_ps": 13.8, "partly_crystallised": false, "density_g_cm3": 6.703, "optical_permittivity_zz": 4.256, "gap_ev": {"r2scan": 3.699, "hse06": 4.641, "dielectric_dependent_pbe0": 5.268, "dielectric_dependent_pbe0_with_vibrations": 5.098}, "cations": {"La": {"anions_around": 6.958, "median_bond_angstrom": 2.507}, "Ta": {"anions_around": 5.4, "median_bond_angstrom": 1.952}}, "largest_force_left_ev_angstrom": 0.04, "structure_from_learned_potential": {"lattice_angstrom": [[11.492, 0.0, 0.0], [0.0, 11.492, 0.0], [0.0, 0.0, 11.492]], "sites_fractional": [["La", 0.7782, 0.2647, 0.8623], ["O", 0.198, 0.6232, 0.6787], ["O", 0.4168, 0.8872, 0.015], ["La", 0.3187, 0.6579, 0.0716], ["Ta", 0.5606, 0.8014, 0.0234], ["O", 0.4452, 0.0242, 0.2268], ["La", 0.2618, 0.1484, 0.6331], ["O", 0.0944, 0.0174, 0.9361], ["O", 0.1694, 0.7571, 0.9849], ["O", 0.8948, 0.1055, 0.8902], ["O", 0.958, 0.6388, 0.2781], ["La", 0.0994, 0.4581, 0.8884], ["O", 0.6125, 0.6649, 0.3916], ["O", 0.7809, 0.0428, 0.2907], ["Ta", 0.7366, 0.8541, 0.8036], ["La", 0.732, 0.7218, 0.2367], ["O", 0.0707, 0.1672, 0.6942], ["Ta", 0.3242, 0.9818, 0.3339], ["La", 0.5872, 0.3285, 0.1579], ["O", 0.5001, 0.6943, 0.9086], ["O", 0.2902, 0.9914, 0.4959], ["La", 0.2458, 0.2492, 0.197], ["O", 0.2945, 0.5149, 0.9372], ["O", 0.453, 0.2419, 0.5757], ["O", 0.9866, 0.7499, 0.5949], ["O", 0.5225, 0.6888, 0.1445], ["O", 0.9442, 0.59, 0.8875], ["La", 0.4199, 0.6014, 0.3789], ["Ta", 0.1029, 0.5316, 0.2749], ["Ta", 0.6144, 0.0467, 0.2498], ["La", 0.6702, 0.554, 0.9108], ["O", 0.6386, 0.895, 0.1581], ["N", 0.6484, 0.1345, 0.1089], ["O", 0.4161, 0.2614, 0.0739], ["La", 0.9807, 0.9971, 0.7108], ["O", 0.7335, 0.4997, 0.2429], ["O", 0.3405, 0.1774, 0.3683], ["La", 0.9697, 0.2813, 0.5522], ["La", 0.6012, 0.3506, 0.6653], ["La", 0.9837, 0.995, 0.3075], ["O", 0.1923, 0.0331, 0.2549], ["O", 0.4263, 0.7342, 0.5764], ["O", 0.5088, 0.4687, 0.7988], ["La", 0.2474, 0.9205, 0.884], ["O", 0.7563, 0.4528, 0.762], ["O", 0.7242, 0.7244, 0.0143], ["N", 0.6389, 0.9282, 0.9136], ["O", 0.0303, 0.4467, 0.671], ["O", 0.7477, 0.9418, 0.6666], ["Ta", 0.037, 0.1684, 0.9782], ["La", 0.3887, 0.6127, 0.7428], ["O", 0.093, 0.3674, 0.2753], ["O", 0.3451, 0.5004, 0.5377], ["O", 0.6947, 0.7083, 0.7398], ["N", 0.9824, 0.1523, 0.1294], ["O", 0.8862, 0.8559, 0.8646], ["O", 0.072, 0.8255, 0.3925], ["La", 0.7384, 0.1011, 0.4938], ["Ta", 0.9577, 0.7155, 0.4349], ["La", 0.3709, 0.3256, 0.8845], ["La", 0.894, 0.5964, 0.6974], ["O", 0.9069, 0.8632, 0.1609], ["O", 0.5974, 0.9644, 0.418], ["N", 0.8324, 0.3315, 0.3885], ["O", 0.4282, 0.3924, 0.2983], ["O", 0.0456, 0.5213, 0.1078], ["O", 0.775, 0.2298, 0.6496], ["N", 0.5882, 0.1999, 0.3408], ["O", 0.0987, 0.5699, 0.4503], ["O", 0.5966, 0.4166, 0.4668], ["O", 0.1783, 0.2637, 0.9914], ["La", 0.8109, 0.9968, 0.054], ["La", 0.6138, 0.803, 0.53], ["La", 0.2164, 0.7976, 0.5475], ["Ta", 0.4638, 0.2763, 0.4119], ["O", 0.3396, 0.1084, 0.8262], ["O", 0.9573, 0.3222, 0.9535], ["O", 0.8401, 0.5742, 0.4877], ["O", 0.2525, 0.393, 0.7298], ["N", 0.2537, 0.5753, 0.2454], ["O", 0.3312, 0.8207, 0.34], ["La", 0.4993, 0.0842, 0.9647], ["La", 0.9026, 0.3597, 0.1592], ["O", 0.9378, 0.0721, 0.5006], ["La", 0.9816, 0.7177, 0.0366], ["O", 0.1689, 0.3206, 0.5189], ["Ta", 0.7447, 0.4647, 0.4024], ["Ta", 0.1898, 0.4685, 0.592], ["O", 0.1723, 0.9268, 0.6973], ["O", 0.8259, 0.8064, 0.4096], ["O", 0.7286, 0.3916, 0.0254], ["O", 0.5713, 0.2363, 0.8494]]}, "structure_after_r2scan": {"lattice_angstrom": [[11.682, -0.247, 0.402], [-0.247, 11.663, 0.091], [0.402, 0.091, 11.037]], "sites_fractional": [["La", 0.8004, 0.2689, 0.8481], ["O", 0.1562, 0.6105, 0.7145], ["O", 0.4131, 0.873, 0.0178], ["La", 0.3052, 0.6695, 0.0862], ["Ta", 0.5564, 0.7942, 0.0288], ["O", 0.449, 0.0099, 0.2377], ["La", 0.2705, 0.1173, 0.6094], ["O", 0.1065, 0.0261, 0.9207], ["O", 0.1608, 0.7495, 0.9891], ["O", 0.9098, 0.1104, 0.8781], ["O", 0.0015, 0.6645, 0.2697], ["La", 0.1015, 0.4744, 0.8991], ["O", 0.5817, 0.6836, 0.4457], ["O", 0.7758, 0.0365, 0.282], ["Ta", 0.7441, 0.8345, 0.8155], ["La", 0.7087, 0.7751, 0.2883], ["O", 0.089, 0.1618, 0.6529], ["Ta", 0.3118, 0.9427, 0.309], ["La", 0.5862, 0.319, 0.1424], ["O", 0.492, 0.6732, 0.9326], ["O", 0.3155, 0.9542, 0.4761], ["La", 0.2564, 0.2876, 0.2164], ["O", 0.2891, 0.5172, 0.9476], ["O", 0.4423, 0.2542, 0.5942], ["O", 0.9943, 0.7608, 0.5986], ["O", 0.5175, 0.6934, 0.1707], ["O", 0.9227, 0.5874, 0.8894], ["La", 0.4343, 0.5856, 0.3527], ["Ta", 0.0916, 0.5195, 0.2861], ["Ta", 0.6138, 0.0508, 0.2575], ["La", 0.6714, 0.5486, 0.9029], ["O", 0.6323, 0.898, 0.1529], ["N", 0.6489, 0.1341, 0.1065], ["O", 0.4162, 0.2586, 0.0686], ["La", 0.9877, 0.9959, 0.7094], ["O", 0.7161, 0.553, 0.2459], ["O", 0.3354, 0.1872, 0.389], ["La", 0.9856, 0.2799, 0.5143], ["La", 0.619, 0.3377, 0.6592], ["La", 0.9957, 0.9927, 0.2859], ["O", 0.2006, 0.0293, 0.2404], ["O", 0.3829, 0.7884, 0.6912], ["O", 0.5122, 0.4547, 0.7955], ["La", 0.2533, 0.9103, 0.8729], ["O", 0.7613, 0.45, 0.7439], ["O", 0.7139, 0.7314, 0.9842], ["N", 0.6318, 0.9212, 0.9015], ["O", 0.0287, 0.4226, 0.6635], ["O", 0.7604, 0.9257, 0.6678], ["Ta", 0.0481, 0.1696, 0.9726], ["La", 0.38, 0.5947, 0.7684], ["O", 0.0633, 0.3552, 0.294], ["O", 0.3186, 0.5778, 0.5372], ["O", 0.6919, 0.6998, 0.7359], ["N", 0.9744, 0.1454, 0.1253], ["O", 0.8908, 0.8635, 0.8718], ["O", 0.0992, 0.8419, 0.3932], ["La", 0.7561, 0.0656, 0.5015], ["Ta", 0.9731, 0.7369, 0.4291], ["La", 0.3665, 0.3038, 0.8703], ["La", 0.917, 0.585, 0.6847], ["O", 0.8921, 0.8609, 0.1532], ["O", 0.6103, 0.9326, 0.4212], ["N", 0.825, 0.3723, 0.3751], ["O", 0.4361, 0.3837, 0.2925], ["O", 0.0298, 0.5067, 0.1173], ["O", 0.7922, 0.2201, 0.6333], ["N", 0.5861, 0.1884, 0.3579], ["O", 0.0829, 0.5748, 0.4613], ["O", 0.5844, 0.4281, 0.4629], ["O", 0.1844, 0.2687, 0.9966], ["La", 0.8113, 0.9999, 0.0468], ["La", 0.5649, 0.8143, 0.5896], ["La", 0.2129, 0.7732, 0.5681], ["Ta", 0.4654, 0.276, 0.4223], ["O", 0.3521, 0.0973, 0.8198], ["O", 0.9718, 0.3178, 0.9429], ["O", 0.8335, 0.6118, 0.4735], ["O", 0.2576, 0.4058, 0.7262], ["N", 0.2463, 0.5252, 0.2426], ["O", 0.3164, 0.7841, 0.2907], ["La", 0.5038, 0.0733, 0.9615], ["La", 0.8975, 0.3471, 0.161], ["O", 0.9486, 0.0839, 0.4695], ["La", 0.9659, 0.7116, 0.0431], ["O", 0.1915, 0.3535, 0.4877], ["Ta", 0.7361, 0.4972, 0.3997], ["Ta", 0.1858, 0.474, 0.5953], ["O", 0.1728, 0.9327, 0.688], ["O", 0.8628, 0.8428, 0.4048], ["O", 0.7384, 0.39, 0.0205], ["O", 0.5883, 0.2279, 0.8468]]}, "run_times": ["r²SCAN and HSE06 on the channel's crystal in our DFT code (4 atoms): 11 s on 16 vCPUs (Intel Xeon).", "melt, quench and vibrations of the glass with PET-MAD, 6 runs (92 atoms): 1,870 to 2,048 s each on 4 vCPUs (AMD EPYC).", "r²SCAN relaxation of the glass in our DFT code, 6 runs (92 atoms): 279 to 1,117 s each on 16 vCPUs (AMD EPYC, Intel Xeon).", "levels of the glass in our DFT code, once with HSE06 and twice with dielectric-dependent PBE0, 6 runs (92 atoms): 365 to 892 s each on 16 vCPUs (Intel Xeon).", "melt and quench of the insulator on the channel with PET-MAD, 10 runs (277 atoms): 1,135 to 2,462 s each on 16 vCPUs (AMD EPYC).", "r²SCAN relaxation of the stack in our DFT code, 10 runs (367 atoms): 418 to 1,374 s each on 16 vCPUs (AMD EPYC, Intel Xeon)."]}